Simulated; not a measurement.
{"formula": "Cs2PuO3", "space_group": "Cmc2_1", "property": "magnetic ground state among collinear orders", "method": {"name": "r²SCAN+U (U = 1 eV on Pu)", "program": "dft", "known_error": "Our tests don't give its error for the magnetic order of a compound of Np or Pu, and it can choose the wrong order, or give one to a crystal that really has none."}, "notes": ["The moments are spins alone, and a site's is that within a sphere whose radius is about 0.4 of its atom's shortest bond.", "A label such as O1 counts that element's sites, in the structure's order.", "The values with spin–orbit coupling rest on a further run, with no atom moved and the spins started along c. All the others leave it out. A small change in an actinide's spin doesn't show that the coupling matters little.", "The moments on plutonium are the spins alone, without the orbital moment, which opposes the spin and is usually as large or larger. The real moments on plutonium, and their order, may be quite different, or they may vanish."], "caution": "Some of these results are doubtful; see the notes after them.", "values": {"magnetic_order": "antiferromagnetic", "kind_of_order_is_decided_in_this_method": true, "net_moment_μB_per_formula_unit": 0.0, "site_moments_μB": {"Pu": [3.26, -3.26], "O1": [0.06, -0.06]}, "with_spin_orbit": {"sizes_of_spin_moments_μB": {"Pu": 3.1}}, "without_it_on_the_same_k_points": {"sizes_of_spin_moments_μB": {"Pu": 3.26}}, "list_of_orders": [{"order": "the ground state's order (spins opposed in all of the Pu–Pu pairs at 3.50 Å, none at 6.90 Å and all at 6.96 Å)", "energy_meV_per_magnetic_atom": -7.4}, {"order": "spins opposed in all of the Pu–Pu pairs at 3.50 Å, all at 6.90 Å and none at 6.96 Å", "energy_meV_per_magnetic_atom": -7.3}, {"order": "spins opposed in all of the Pu–Pu pairs at 3.50 Å, all at 6.90 Å and all at 6.96 Å", "energy_meV_per_magnetic_atom": -7.3}, {"order": "spins opposed in all of the Pu–Pu pairs at 3.50 Å, none at 6.90 Å and none at 6.96 Å", "energy_meV_per_magnetic_atom": -6.9}, {"order": "parallel spins", "energy_meV_per_magnetic_atom": 0}]}, "structure": {"cell": {"a": 11.597, "b": 7.615, "c": 6.506}, "sites": [["Cs", "8b", 0.1639, 0.1384, 0], ["Pu", "4a", 0, 0.4169, 0.4633], ["O", "4a", 0, 0.1536, 0.4087], ["O", "8b", 0.1197, 0.4841, 0.7239]], "relaxed_in": "r²SCAN+U (U = 1 eV on Pu)", "starting_structure": "a calculated one from the Alexandria database"}, "ground_state": {"method": "r²SCAN+U", "program": "dft", "energy_above_hull_meV_per_atom": 0}, "notes_on_the_results": {"notes": ["By their coarse meshes of k-points, the list's energies can be several meV off.", "Spins are opposed in all of the Pu–Pu pairs at 3.49 Å. The spins form (110) layers 1.1 to 5.3 Å apart, two up and two down.", "This is the lowest state found from 12 collinear starts. The list's distances and energies, per Pu, are from rougher runs with fewer k-points, on the structure relaxed from parallel spins. With the two compared states relaxed and with the full k-points, this state lies 7.8 meV per Pu below parallel spins. The list leaves out further states, from −3.5 up.", "An order of the f orbitals strains the crystal by up to 0.4% and shifts atoms by up to 0.03 Å, which is averaged out in the structure that is given. Before that averaging, Pu has 5 O at 2.04 to 2.28 Å.", "The electrons with a U may settle in several states, and this is the lowest that a search found in this cell. The orbitals with a U have less symmetry than the starting structure, and the atoms were free to follow. A run that starts from free atoms' orbitals, with high parallel spins, ends instead in another insulating state. That lies 11 meV per atom above the lowest state that a search of the orbitals finds, with both on a starting guess that a learned potential had relaxed and DFT hadn't."]}}